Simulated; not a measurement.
{"material": "amorphous SiO₂/largely crystalline HfO₂ with an oxide layer of 50% Al and 50% Ga", "family": "dipole layers between amorphous silica and largely crystalline hafnia", "design": {"dopant": "Ga", "codopant": "Al", "share": 50}, "added_cations_1e14_per_cm2": {"Al": 3.63, "Ga": 3.63}, "method": "Learned potentials made this structure. NEP89 quenched the two films, and PET-MAD relaxed them, and then, with every mass set to 25 u, melted the middle of the stack at 5000 K, held it at 3200 K for 4.5 ps, cooled it to 1400 K in 9 ps and then to 100 K, and relaxed it. r²SCAN at 500 eV (PAW, Γ point, dipole correction) then relaxed it for up to 12 steps, towards 0.12 eV/Å. Atoms tagged 0 stayed where the potentials put them, and those tagged 2 moved as one body. The undoped stacks' and crystalline oxides' values were calculated beforehand in the DFT code, with the same PAW files. A threshold shift is the vacuum step of a blank, which is the same stack with a layer of HfO₂, less this stack's.", "check_against_measurements": "This method missed its check: for six elements, differences between mean shifts were 0.32 V off, where 0.25 was allowed and predicting no change gives 0.44. That supports a large change's direction, and not its size. The other quantities are unchecked. Measured with Al alone, in other stacks: +40 mV for each 10¹⁴/cm² (Suarez-Segovia et al., IEEE Electron Device Letters), and +0.12 V for 0.56 nm of its oxide (Zheng et al., IEEE Transactions on Electron Devices, 2022). No measured shift was compared for Ga.", "limits": "There is no silicon channel, gate metal or fixed charge, and the layer was put at the interface by hand. The potentials have no explicit long-range electrostatics. PET-MAD's energies favour large dipoles more than r²SCAN's do, so it probably exaggerates differences between layers. The slab's free faces can set its gap. The melt's height is fixed by an assumed volume for each oxide, which the added thickness mostly repeats.", "note": "This is one small glass. Its step scatters from glass to glass by 0.6 to 1.2 V, depending on the layer, so only the mean of many is a prediction. A state's shares are as the DFT code divides it among the atoms, and another division would give other shares.", "zero_of_the_shifts": "The blank only adds HfO₂ to HfO₂, which should shift nothing, yet its vacuum step lies 0.26 ± 0.05 V from that of the stack with no layer, for an unknown cause. So the zero of these shifts is unsure by about that much, and those from the blank were mostly more negative than the measured ones.", "threshold_shift_of_all_cells_V": {"mean": 0.173, "standard_error": 0.076, "cells": 128, "mean_from_the_stack_with_no_layer": 0.437}, "r2SCAN": {"vacuum_step_hafnia_less_silica_eV": -1.592, "slab_gap_eV": 4.164, "highest_filled_state_shares": {"Si": 0.0, "O": 0.94, "Hf": 0.01, "Ga": 0.02, "Al": 0.02}, "lowest_empty_state_shares": {"Si": 0.0, "O": 0.44, "Hf": 0.53, "Ga": 0.03, "Al": 0.0}, "threshold_shift_V": -0.429, "largest_force_left_eV_per_angstrom": 0.08, "dopants": {"Al": {"effective_coordination_number": 3.84, "oxygen_bond_angstrom": 1.753, "share_of_its_oxygens_on_Si": 0.23, "share_of_its_oxygens_on_Hf": 0.69}, "Ga": {"effective_coordination_number": 3.91, "oxygen_bond_angstrom": 1.843, "share_of_its_oxygens_on_Si": 0.18, "share_of_its_oxygens_on_Hf": 0.82}}, "Si_O_Si_bridges": 42, "oxygens_on_one_Si": 12, "O_O_bonds": 0}, "structure_from_the_learned_potentials": {"cell_angstrom": [10.5, 10.5, 28.0], "elements": "Si O O Si O O Si O O O O O O O O O O O Si Si O Si O O O O Si Si O O Si O O Si Si O Si O Si Si O O O O Si Si O O O O O O O Si Si O O O Si Si Si O O Si O O O Si O O O Si O Hf Hf O Hf O O O Hf O O Hf O O O O O O Hf Hf Hf O O O O Hf O Hf Hf O O Hf Hf O O Hf O Hf Hf O Hf O Hf O Hf O O O O O Hf O O Hf O O O Hf O O O O O O O O O O O Hf O Hf Ga O O Ga Al O O O O Al O O O Al Al O Ga O O Ga", "tags": "11011001011100100110111101100100010001010000011110010010001101101000101011122212211221222112121122221112122112222112111122112212112121122122111211111111111111111111", "positions_angstrom": [[5.356, 9.302, 10.728], [3.421, 6.63, 9.649], [6.627, 9.704, 5.174], [9.336, 0.447, 10.39], [9.226, 6.47, 11.667], [6.718, 4.893, 7.368], [4.509, 2.993, 8.081], [5.912, 2.876, 8.856], [7.6, 8.615, 7.466], [1.573, 6.676, 14.54], [5.255, 5.689, 11.189], [6.384, 8.452, 9.821], [5.556, 5.339, 5.03], [1.045, 4.351, 5.691], [4.325, 10.041, 9.721], [8.348, 3.036, 8.031], [1.243, 9.675, 5.305], [7.373, 4.714, 9.973], [0.004, 5.922, 10.768], [0.204, 8.68, 6.081], [3.178, 6.531, 12.555], [7.398, 0.086, 12.838], [4.845, 3.071, 14.625], [0.678, 7.177, 9.914], [4.457, 6.346, 7.15], [8.728, 0.383, 11.938], [4.044, 6.715, 11.154], [7.862, 9.688, 6.25], [9.864, 2.401, 5.994], [10.241, 4.609, 9.813], [4.021, 10.445, 8.19], [7.293, 3.114, 5.583], [2.915, 6.08, 5.057], [0.43, 3.128, 9.606], [3.371, 5.82, 8.213], [4.822, 3.277, 6.501], [7.117, 3.914, 8.611], [0.045, 9.86, 10.145], [1.555, 5.878, 5.947], [6.457, 4.628, 11.317], [3.652, 4.265, 8.63], [3.831, 10.454, 5.07], [1.917, 5.953, 7.528], [3.85, 1.557, 8.28], [6.113, 4.17, 6.029], [9.949, 0.904, 15.964], [8.936, 7.948, 9.419], [1.001, 5.365, 11.846], [3.658, 1.596, 12.708], [1.891, 1.73, 5.923], [5.171, 9.845, 7.209], [1.698, 2.844, 10.551], [8.015, 0.734, 6.739], [0.844, 2.901, 6.427], [8.528, 5.974, 13.04], [9.223, 9.119, 5.573], [2.683, 10.059, 7.355], [0.941, 3.118, 8.041], [10.461, 8.477, 9.257], [7.708, 8.89, 9.038], [2.395, 0.167, 5.868], [5.887, 3.157, 11.504], [6.75, 1.415, 13.645], [8.362, 2.306, 6.56], [6.179, 10.171, 11.827], [4.749, 7.971, 5.151], [0.517, 7.113, 5.689], [4.431, 6.442, 5.536], [8.091, 10.43, 9.448], [0.293, 8.938, 7.688], [9.857, 1.921, 10.006], [5.069, 9.499, 5.61], [9.902, 7.409, 19.266], [4.34, 2.062, 18.538], [9.283, 9.144, 18.253], [3.766, 9.09, 21.15], [4.883, 7.341, 21.439], [6.248, 0.338, 22.911], [1.944, 6.23, 17.543], [3.764, 5.595, 21.151], [4.881, 0.34, 21.436], [6.323, 6.891, 16.823], [7.274, 4.385, 15.561], [7.547, 9.084, 22.54], [3.766, 2.092, 21.149], [6.273, 2.274, 16.912], [9.016, 5.587, 21.151], [6.292, 2.084, 20.953], [8.691, 0.334, 22.962], [7.922, 7.046, 14.088], [9.491, 5.494, 18.784], [2.298, 9.088, 22.544], [9.122, 4.095, 15.486], [3.442, 3.842, 22.963], [9.995, 5.389, 16.806], [2.547, 3.274, 18.5], [8.691, 3.833, 22.96], [4.881, 3.843, 21.437], [8.696, 7.336, 22.968], [7.543, 2.083, 22.537], [7.355, 8.061, 15.688], [8.983, 2.064, 15.258], [0.427, 1.728, 16.927], [2.295, 2.09, 22.539], [0.697, 7.082, 16.337], [0.999, 3.841, 22.913], [9.018, 9.084, 21.15], [2.0, 9.417, 19.032], [1.705, 9.026, 12.864], [10.135, 7.336, 21.442], [10.131, 3.835, 21.437], [1.046, 9.079, 20.959], [7.546, 5.585, 22.54], [10.422, 0.145, 19.243], [3.932, 9.858, 16.152], [3.447, 7.343, 22.97], [0.948, 2.104, 18.817], [2.592, 0.322, 15.033], [8.717, 0.213, 16.844], [5.132, 0.34, 19.29], [6.294, 9.082, 20.955], [6.254, 7.336, 22.913], [2.867, 2.366, 14.819], [10.225, 3.716, 19.277], [6.249, 3.839, 22.911], [2.295, 5.591, 22.542], [1.204, 1.785, 13.38], [1.042, 2.084, 20.955], [4.616, 4.737, 16.939], [7.107, 0.947, 15.704], [6.293, 5.586, 20.955], [0.91, 8.836, 17.468], [1.044, 5.584, 20.957], [5.968, 9.861, 16.143], [2.516, 0.782, 19.033], [3.442, 0.342, 22.961], [9.015, 2.083, 21.147], [7.385, 9.001, 18.356], [1.004, 7.335, 22.918], [1.0, 0.34, 22.912], [5.052, 3.846, 19.284], [5.79, 5.679, 18.471], [3.638, 9.066, 17.958], [10.132, 0.335, 21.437], [1.263, 10.489, 13.726], [9.192, 7.939, 16.539], [9.601, 5.047, 13.894], [2.732, 4.62, 17.207], [2.722, 7.909, 13.648], [4.48, 8.231, 11.532], [2.648, 3.858, 13.26], [7.653, 9.756, 14.211], [7.671, 5.144, 18.512], [1.924, 5.409, 13.247], [5.086, 7.361, 19.332], [3.787, 8.369, 14.921], [7.322, 4.989, 12.619], [5.72, 3.724, 15.983], [2.244, 2.539, 12.133], [1.944, 3.81, 15.795], [5.705, 9.093, 19.002], [10.444, 10.278, 14.982], [3.844, 1.54, 16.689], [5.27, 2.358, 12.941]]}, "structure_after_r2SCAN": {"cell_angstrom": [10.5, 10.5, 28.0], "elements": "Si O O Si O O Si O O O O O O O O O O O Si Si O Si O O O O Si Si O O Si O O Si Si O Si O Si Si O O O O Si Si O O O O O O O Si Si O O O Si Si Si O O Si O O O Si O O O Si O Hf Hf O Hf O O O Hf O O Hf O O O O O O Hf Hf Hf O O O O Hf O Hf Hf O O Hf Hf O O Hf O Hf Hf O Hf O Hf O Hf O O O O O Hf O O Hf O O O Hf O O O O O O O O O O O Hf O Hf Ga O O Ga Al O O O O Al O O O Al Al O Ga O O Ga", "tags": "11011001011100100110111101100100010001010000011110010010001101101000101011122212211221222112121122221112122112222112111122112212112121122122111211111111111111111111", "positions_angstrom": [[5.368, 9.284, 10.713], [3.465, 6.633, 9.634], [6.627, 9.704, 5.174], [9.38, 0.436, 10.339], [9.424, 6.446, 11.632], [6.718, 4.893, 7.368], [4.509, 2.993, 8.081], [5.898, 2.904, 8.883], [7.6, 8.615, 7.466], [1.886, 6.48, 14.441], [5.489, 5.735, 10.945], [6.4, 8.456, 9.799], [5.556, 5.339, 5.03], [1.045, 4.351, 5.691], [4.318, 10.018, 9.722], [8.348, 3.036, 8.031], [1.243, 9.675, 5.305], [7.548, 4.651, 9.957], [0.177, 5.918, 10.71], [0.204, 8.68, 6.081], [3.52, 6.268, 12.522], [7.488, 0.004, 12.767], [4.942, 2.954, 14.524], [0.747, 7.176, 9.814], [4.457, 6.346, 7.15], [8.793, 0.361, 11.878], [4.205, 6.647, 11.076], [7.862, 9.688, 6.25], [9.864, 2.401, 5.994], [10.349, 4.576, 9.842], [4.021, 10.445, 8.19], [7.293, 3.114, 5.583], [2.915, 6.08, 5.057], [0.482, 3.087, 9.604], [3.371, 5.82, 8.213], [4.822, 3.277, 6.501], [7.117, 3.914, 8.611], [0.092, 9.852, 10.128], [1.555, 5.878, 5.947], [6.614, 4.643, 11.281], [3.652, 4.265, 8.63], [3.831, 10.454, 5.07], [1.917, 5.953, 7.528], [3.85, 1.557, 8.28], [6.113, 4.17, 6.029], [10.254, 0.552, 15.803], [8.96, 7.951, 9.438], [1.285, 5.454, 11.711], [3.821, 1.459, 12.572], [1.891, 1.73, 5.923], [5.171, 9.845, 7.209], [1.749, 2.718, 10.519], [8.015, 0.734, 6.739], [0.844, 2.901, 6.427], [8.766, 5.874, 12.987], [9.223, 9.119, 5.573], [2.683, 10.059, 7.355], [0.941, 3.118, 8.041], [10.486, 8.472, 9.239], [7.734, 8.884, 9.03], [2.395, 0.167, 5.868], [6.001, 3.199, 11.51], [6.884, 1.32, 13.618], [8.362, 2.306, 6.56], [6.221, 10.156, 11.79], [4.749, 7.971, 5.151], [0.517, 7.113, 5.689], [4.431, 6.442, 5.536], [8.133, 10.424, 9.409], [0.293, 8.938, 7.688], [9.871, 1.916, 9.97], [5.069, 9.499, 5.61], [10.326, 7.077, 19.076], [4.786, 1.764, 18.311], [9.676, 8.838, 18.154], [4.224, 8.76, 20.936], [5.341, 7.012, 21.224], [6.706, 0.009, 22.697], [2.182, 5.918, 17.48], [4.222, 5.265, 20.936], [5.339, 0.01, 21.222], [6.715, 6.526, 16.659], [7.584, 4.003, 15.368], [8.005, 8.754, 22.325], [4.224, 1.763, 20.934], [6.471, 2.041, 16.785], [9.474, 5.258, 20.936], [6.75, 1.755, 20.738], [9.149, 0.004, 22.747], [8.34, 6.922, 14.121], [9.935, 5.155, 18.572], [2.756, 8.759, 22.329], [9.445, 3.813, 15.265], [3.9, 3.512, 22.748], [10.293, 5.106, 16.569], [2.992, 2.955, 18.366], [9.149, 3.503, 22.746], [5.339, 3.513, 21.222], [9.154, 7.006, 22.753], [8.001, 1.754, 22.323], [7.694, 7.87, 15.733], [9.3, 1.757, 15.152], [0.827, 1.298, 16.728], [2.754, 1.761, 22.324], [1.015, 6.823, 16.211], [1.458, 3.511, 22.698], [9.476, 8.754, 20.936], [2.438, 9.08, 18.842], [1.981, 8.735, 12.698], [10.593, 7.006, 21.228], [10.589, 3.506, 21.223], [1.505, 8.749, 20.745], [8.004, 5.255, 22.325], [10.829, -0.151, 19.075], [4.243, 9.611, 15.98], [3.905, 7.013, 22.755], [1.388, 1.768, 18.597], [2.855, 0.01, 14.843], [9.023, -0.104, 16.718], [5.569, 0.027, 19.067], [6.752, 8.752, 20.741], [6.712, 7.006, 22.698], [3.029, 2.094, 14.734], [10.678, 3.382, 19.055], [6.708, 3.509, 22.696], [2.753, 5.261, 22.328], [1.363, 1.488, 13.294], [1.5, 1.754, 20.74], [4.928, 4.508, 16.828], [7.408, 0.721, 15.609], [6.752, 5.256, 20.74], [1.297, 8.582, 17.3], [1.502, 5.255, 20.742], [6.283, 9.637, 16.116], [2.939, 0.435, 18.833], [3.9, 0.012, 22.747], [9.473, 1.754, 20.932], [7.755, 8.588, 18.089], [1.462, 7.006, 22.703], [1.458, 0.011, 22.698], [5.506, 3.519, 19.099], [6.226, 5.343, 18.321], [4.057, 8.716, 17.766], [10.59, 0.005, 21.223], [1.501, 10.179, 13.566], [9.586, 7.661, 16.467], [9.824, 4.783, 13.66], [3.057, 4.356, 17.115], [3.061, 7.702, 13.514], [4.546, 8.176, 11.535], [2.663, 3.635, 13.212], [7.8, 9.628, 14.092], [8.112, 4.796, 18.333], [2.154, 5.251, 13.119], [5.514, 7.037, 19.135], [4.166, 8.124, 14.757], [7.433, 5.061, 12.59], [5.973, 3.508, 15.804], [2.341, 2.33, 12.061], [2.155, 3.517, 15.782], [6.07, 8.775, 18.742], [10.673, 9.909, 14.801], [4.113, 1.238, 16.492], [5.406, 2.261, 12.86]]}, "run_times": ["melt and quench of 2 cells with the learned potential PET-MAD, 64 runs (164 atoms): 2,013 to 5,082 s each on 4 vCPUs (AMD EPYC, Intel Xeon).", "r²SCAN relaxation, 128 runs (164 atoms): 107 to 628 s each on 16 vCPUs (AMD EPYC, Intel Xeon).", "HSE06 single point, 4 runs (164 atoms): 346 to 918 s each on 16 vCPUs (AMD EPYC, Intel Xeon)."]}